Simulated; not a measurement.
{"formula": "Pd2CuAu3In3", "space_group": "P-62m", "property": "relaxed structure and formation energy", "method": {"name": "r²SCAN", "program": "dft", "known_error": "On alloys and other crystals with few anions or none in our tests, it missed measured formation enthalpies by 0.05 eV per atom and volumes by 1.5% on average. Its competing phases and elements may have used any of our builds. Put on one zero, their energies agreed within 0.13 meV per atom in nine of ten, but about one magnetic run in fifty ended in another state."}, "notes": ["A learned potential took the relaxation's first steps, and DFT finished it. No distortion of lower symmetry was looked for, except any that an order of spins or orbitals brings, so the crystal may be unstable against one.", "The values with spin–orbit coupling rest on a further run, with no atom moved. All the others leave it out.", "The hull is built from a list of measured and predicted phases of these elements, in the same method. Most of those were relaxed by a learned potential and then loosely by DFT, which in a few left the potential's cell as it was.", "In our tests the cohesive energies of 22 transition metals missed by 0.4 eV per atom on average, and a compound carries its elements' errors in proportion.", "The states at the Fermi level are averaged over about 0.1 eV.", "The formation energy is relative to fcc Pd (ferromagnetic in r²SCAN, unlike the real metal; the moments lower that metal by about 10 meV per Pd atom), fcc Cu, fcc Au and tetragonal In.", "Our list of phases has no other structure of this formula, so none was compared."], "values": {"formation_energy_eV_per_atom": -0.262, "energy_above_hull_meV_per_atom": 77, "cohesive_energy_eV_per_atom": 3.55, "band_gap_eV": 0.0, "states_at_fermi_level_per_eV_per_atom": 0.27, "unenhanced_sommerfeld_coefficient_mJ_per_K2_per_mol_of_atoms": 0.64, "density_g_per_cm3": 12.83, "volume_Å3_per_atom": 17.42, "magnetic_order": "none", "formation_energy_with_spin_orbit_eV_per_atom": -0.263, "band_gap_with_spin_orbit_eV": 0.0, "states_at_fermi_level_with_spin_orbit_per_eV_per_atom": 0.27, "dimensions_of_bonding": 3, "is_polar": false, "nearest_neighbours_Å": {"Cu–Au": 2.63, "Pd–Au": 2.81, "Pd–In": 2.86}, "neighbours": {"Pd": "3 Au at 2.81 Å, 6 In at 2.86 Å and 2 Pd at 3.05 Å", "Cu": "6 Au at 2.63 Å, 3 In at 2.91 Å and 2 Cu at 3.05 Å", "Au": "2 Cu at 2.63 Å, 2 Pd at 2.81 Å, 6 In (4 at 3.03 and 2 at 3.06 Å) and 2 Au at 3.05 Å [anticuboctahedron]", "In": "4 Pd at 2.86 Å, 1 Cu at 2.91 Å, 6 Au (4 at 3.03 and 2 at 3.06 Å) and 2 In at 3.05 Å"}, "lowest_mixture_of_other_formulas": [{"formula": "AuIn", "space_group": "Cmcm", "share_of_atoms": 0.395, "formation_energy_eV_per_atom": -0.28, "structure_is_from": "our own calculations"}, {"formula": "Pd2AuIn", "space_group": "P4/mmm", "share_of_atoms": 0.395, "formation_energy_eV_per_atom": -0.478, "structure_is_from": "OQMD"}, {"formula": "Cu3Au", "space_group": "Pm-3m", "share_of_atoms": 0.148, "formation_energy_eV_per_atom": -0.041, "structure_is_from": "the Materials Project"}, {"formula": "Pd2In3", "space_group": "P-3m1", "share_of_atoms": 0.062, "formation_energy_eV_per_atom": -0.556, "structure_is_from": "the Materials Project"}], "energy_above_that_mixture_meV_per_atom": 77}, "structure": {"cell": {"a": 7.708, "c": 3.048}, "sites": [["Pd", "2c", "1/3", "2/3", 0], ["Cu", "1b", 0, 0, 0.5], ["Au", "3f", 0.2774, 0, 0], ["In", "3g", 0.6218, 0, 0.5]], "relaxed_in": "r²SCAN", "before_relaxation": {"source": "a calculated one from the Alexandria database", "space_group": "P-62m", "cell": {"a": 7.597, "c": 3.31}, "sites": [["Pd", "2c", "1/3", "2/3", 0], ["Cu", "1b", 0, 0, 0.5], ["Au", "3f", 0.2666, 0, 0], ["In", "3g", 0.6078, 0, 0.5]]}}, "notes_on_the_results": {"notes": ["No lower state came from starting with parallel spins."]}, "run_times": {"relaxation_and_ground_state": ["The learned potential PET-MAD, first guess at the structure, which DFT may not use (9 atoms): 13 s on 4 vCPUs (Intel Xeon).", "r²SCAN single point, 5 runs (9 atoms): from 7 s (275 k-points, light settings) to 15 s (275 k-points, spin-polarised, light settings) on 4 vCPUs (AMD EPYC), summing to 63 s.", "r²SCAN relaxation (9 atoms, 300 k-points, 7 steps): 25 s on 4 vCPUs (AMD EPYC).", "r²SCAN relaxation (9 atoms, 735 k-points, 10 steps): 25 s on 16 vCPUs (AMD EPYC).", "r²SCAN single point with band energies (9 atoms, 325 k-points, bands at 152 k-points): 15 s on 16 vCPUs (AMD EPYC).", "r²SCAN single point with density of states (9 atoms, 160 k-points, 1,280-point k-mesh for the density of states): 24 s on 4 vCPUs (AMD EPYC).", "r²SCAN+SOC single point with density of states (9 atoms, 160 k-points, 1,280-point k-mesh for the density of states): 30 s on 16 vCPUs (Intel Xeon).", "Together these used 27 vCPU-minutes."]}}